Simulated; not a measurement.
{"formula": "V3Co5", "space_group": "Cmmm", "property": "electric field gradients and quadrupole couplings", "method": {"name": "r²SCAN", "program": "dft", "known_error": "In our tests on 74 crystals, none a known magnet or with a U, 83 quadrupole couplings lay typically 10% from the measured ones, but small ones can be far off, and in four salts with nearly degenerate d orbitals Fe's Mössbauer splittings were mostly 1.6 to 3 times too large."}, "notes": ["The gradients are for atoms at rest. Vzz is the tensor's principal value of largest size. A coupling is the size of eQVzz/h, for the isotope's tabulated quadrupole moment Q (Stone, IAEA, INDC(NDS)-0833, 2021). A site's number counts its element's sites in the structure's order.", "The gradients are those of the magnetic state, whose order, uneven filling of the orbitals or slight distortion can give a site a gradient or an asymmetry that the structure's symmetry forbids. Where it makes a site's atoms differ, the largest is given. An NQR line leaves out the hyperfine field of that order, which would split it.", "The remaining notes are on the crystal's structure and ground state.", "r²SCAN puts the magnetic metals Cr, Fe and Co too low in energy beside many of their compounds, so one that has been made can seem unstable, most of all where that element is among its competing phases.", "r²SCAN can give a metal moments that are too large, or that the real one lacks, and can choose the wrong order."], "caution": "Some of these results are doubtful; see the notes after them.", "structure": {"cell": {"a": 5.773, "b": 8.066, "c": 4.031}, "sites": [["V", "2a", 0, 0, 0], ["V", "4j", 0, 0.2563, 0.5], ["Co", "2b", 0.5, 0, 0], ["Co", "4e", 0.25, 0.25, 0], ["Co", "4h", 0.2459, 0, 0.5]], "relaxed_in": "r²SCAN", "starting_structure": "a guess, made by putting other elements into another crystal's structure, and relaxing or resizing it with learned potentials"}, "values": {"sites": {"V1": {"Vzz_1e21_V_per_m2": 3.66, "asymmetry": 0.07, "Vzz_axis": "along a", "isotope": "51V", "quadrupole_coupling_size_MHz": 4.61, "highest_NQR_line_MHz": 0.987}, "V2": {"Vzz_1e21_V_per_m2": -1.8, "asymmetry": 0.13, "Vzz_axis": "along a", "isotope": "51V", "quadrupole_coupling_size_MHz": 2.26, "highest_NQR_line_MHz": 0.484}, "Co1": {"Vzz_1e21_V_per_m2": 4.88, "asymmetry": 0.22, "isotope": "59Co", "quadrupole_coupling_size_MHz": 49.6, "highest_NQR_line_MHz": 10.6}, "Co2": {"Vzz_1e21_V_per_m2": -1.26, "asymmetry": 0.46, "isotope": "59Co", "quadrupole_coupling_size_MHz": 12.8, "highest_NQR_line_MHz": 2.68}, "Co3": {"Vzz_1e21_V_per_m2": 0.77, "asymmetry": 0.83, "isotope": "59Co", "quadrupole_coupling_size_MHz": 7.84, "highest_NQR_line_MHz": 1.56}}}, "ground_state": {"method": "r²SCAN", "program": "dft", "energy_above_hull_meV_per_atom": 68, "magnetic_order": "ferromagnetic", "kind_of_order_is_decided_in_this_method": false}, "notes_on_the_results": {"notes": ["By Löwdin's projections, V1's d orbitals hold 4.04 electrons, and dxy + dx²−y² − (dxz + dyz)/2 − dz² is +0.17, with z along the axis of Vzz; V2's d orbitals hold 4.02 electrons, and dxy + dx²−y² − (dxz + dyz)/2 − dz² is −0.09, with z along the axis of Vzz. These counts move charge from anions to cations, so they compare only between sites with like neighbours, and to about 0.03 electron. A positive imbalance makes Vzz more positive, but uneven p orbitals, which aren't counted, often outweigh it.", "At Co1, Co2 and Co3, a coarser mesh of k-points may change the gradient by up to a quarter, or by 0.04 × 10²¹ V/m² where it is small.", "Where the asymmetry is near 1, Vzz's sign and axis say little.", "The remaining notes are on the crystal's structure and ground state.", "The crystal's relaxation began in space group Amm2 with 8 atoms in the primitive cell, and ended within 0.03 Å of the higher symmetry of space group Cmmm.", "Learned potentials relaxed some other structures of this formula and put them higher, and DFT didn't calculate them, so one may still be lower.", "The magnetic order is undecided, since the lowest states are too close to rank with confidence."]}, "run_times": {"this_property": ["r²SCAN single point with electric field gradients, 2 runs (8 atoms, spin-polarised): 46 s (1,936 k-points) and 2.5 min (3,920 k-points) on 16 vCPUs.", "r²SCAN single point (8 atoms, 1,000 k-points, spin-polarised): 1.9 min on 16 vCPUs (Intel Xeon).", "Together these used 83 vCPU-minutes."]}}